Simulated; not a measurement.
{"formula": "Cs3MoF6", "space_group": "Fm-3m", "property": "refractive index and optical absorption", "method": {"name": "r²SCAN+U by independent particles, moved to HSE06's gap, without excitons, local fields, phonons or spin–orbit coupling", "program": "dft", "known_error": "We have no test on magnets, and in our tests on 54 other crystals with direct gaps over 1.2 eV, it missed the refractive index measured below the gap by 3% on average."}, "notes": ["In a magnet one shift for all transitions is crude, and those within an ion's own shell, which colour many such crystals, are missing.", "The onsets share the error of HSE06's gap. In our one test on a magnet of a 4d or 5d metal HSE06's gap was about 2 eV wider than the measured one, and in 44 magnetic insulators of 3d metals it missed by 0.7 eV on average.", "The remaining notes are on the crystal's structure and ground state.", "The gap in r²SCAN+U may be too narrow, but a U on Mo or W can also open a gap in a crystal that is really a metal.", "r²SCAN+U can choose the wrong magnetic order, or give one to a crystal that really has none."], "caution": "The crystal's structure or ground state is in some doubt; see the notes after the results.", "values": {"refractive_index_at_long_wavelengths": 1.55, "electronic_permittivity": 2.41, "refractive_index_at_589_nm": 1.57, "abbe_number": 59, "onset_of_direct_absorption_at_1_per_μm_eV": 5.27, "onset_above_band_gap_eV": 1.61, "onset_of_direct_absorption_at_10_per_μm_eV": 8.25, "direct_absorption_at_589_nm_per_μm": 0, "efficiency_of_an_ideal_solar_cell_0.5_μm_thick_by_direct_absorption_percent": 0.0}, "structure": {"cell": {"a": 9.687}, "sites": [["Cs", "4a", 0, 0, 0], ["Cs", "8c", 0.25, 0.25, 0.25], ["Mo", "4b", 0.5, 0.5, 0.5], ["F", "24e", 0.2871, 0, 0]], "relaxed_in": "r²SCAN+U (U = 2.7 eV on Mo)", "starting_structure": "a calculated one from the Open Quantum Materials Database"}, "ground_state": {"method": "r²SCAN+U", "program": "dft", "energy_above_hull_meV_per_atom": 0, "magnetic_order": "ferromagnetic", "kind_of_order_is_decided_in_this_method": false}, "notes_on_the_results": {"notes": ["Every transition is moved down by 0.12 eV, which makes the least direct gap 3.74 eV, as in HSE06. The band gap in HSE06 is 3.66 eV, and without phonons nothing is absorbed between the two.", "The transition across r²SCAN+U's least direct gap, at Γ, is forbidden or nearly so: its Kane energy 2|p|²/m is under 0.01 eV. No transition at that point up to 3.0 eV higher has a mean Kane energy of 1 eV.", "Direct absorption that is under 1 per μm, but can still matter in a thick piece, begins at the least direct gap of 3.74 eV.", "Up to 11 eV, the mean ε₂, smoothed by 0.1 eV, has peaks of 0.15 at 6.1 eV, 3.3 at 8.7 eV and 2.8 at 9.5 eV.", "The remaining notes are on the crystal's structure and ground state.", "The magnetic order is undecided, since the lowest states are too close to rank with confidence.", "The gap depends on the order: in r²SCAN+U and on the same k-points, another state, with opposed spins and no net moment, has a gap that is 0.07 eV wider."]}, "run_times": {"this_property": ["HSE06 single point with band energies (10 atoms, 3×3×3 k-mesh, bands at 3 k-points, spin-polarised): 15 s on 16 vCPUs (AMD EPYC).", "PBEsol+U single point (10 atoms, 16 k-points, spin-polarised): 6 s on 4 vCPUs (AMD EPYC).", "HSE06 single point (10 atoms, 3×3×3 k-mesh, spin-polarised): 9 s on 16 vCPUs (AMD EPYC).", "r²SCAN+U single point with independent-particle optics (10 atoms, 6×6×6 k-mesh, 91 bands, k·p interpolation between the k-points, spin-polarised): 36 s on 4 vCPUs (AMD EPYC).", "r²SCAN+U single point with independent-particle optics (10 atoms, 6×6×6 k-mesh, 1 k-point for the optics, 28 empty bands, spin-polarised): 23 s on 4 vCPUs (AMD EPYC).", "Together these used 11 vCPU-minutes."]}}